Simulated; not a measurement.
{"formula": "CuInSiS4", "space_group": "I-4", "property": "point defect", "of": {"defect": "F on S's site"}, "method": {"name": "r²SCAN supercell at one k-point, searched from several starting structures in PBEsol, corrected for its size, and set against HSE06's band edges", "program": "VASP 6.6.1, with our DFT code for the band edges and the permittivity, and pydefect 0.10.1 for the correction"}, "notes": ["Charges from +1 to −3 were calculated, in a supercell of 56 atoms whose images lie 11.2 Å apart. There, at one mean-value k-point, away from Γ, VASP relaxed 20 defect structures with PBEsol, and then, with r²SCAN, the best at each charge that the defect held. A relaxation stops, often at its first step in the second functional, once it is predicted to gain under 4 meV more in the first or 8 meV in the second, and that gain is counted. One that runs out of steps may have up to 50 meV left. The size correction (after Kumagai and Oba) uses a static permittivity of 8.7 to 9.6 by axis.", "The remaining notes are on the crystal's structure and ground state.", "r²SCAN puts Cu's and Ag's filled d levels too high, so such a compound's gap is typically 0.6 to 1.1 eV too narrow, and can close."], "caution": "Some of these results are doubtful; see the notes after them.", "values": {"host_band_gap_eV": 2.72, "stable_charges": [1, 0, -1], "transition_levels": [{"charges": "+1/0", "above_valence_band_eV": 1.69, "below_conduction_band_eV": 1.03}, {"charges": "0/-1", "above_valence_band_eV": 1.98, "below_conduction_band_eV": 0.73}], "formation_energy_with_fermi_level_at_valence_band_top_eV": {"+1": -0.17, "0": 1.51, "-1": 3.49, "-2": 6.72, "-3": 9.48}, "formation_energy_with_fermi_level_in_mid_gap_eV": 1.18, "growth_for_these_energies": {"favours_the_defect": "most", "chemical_potentials_from_elements_at_0_K_eV": {"F": -4.19, "S": -1.09}, "in_equilibrium_with": ["solid Cu₄Si from our own calculations", "solid SiF₄ from the Materials Project", "solid InS from the Materials Project"]}, "unpaired_electrons": {"+1": 0, "0": 1, "-1": 0}, "capture_of_a_carrier": {"charge_before": 0, "captures": "hole", "zero_phonon_line_eV": 1.69, "relaxation_energy_eV": 0.62, "mean_phonon_energy_meV": 24, "huang_rhys_factor": null, "classical_barrier_to_nonradiative_capture_eV": 0.46, "emission_peak_if_radiative_eV": 1.07, "emission_width_at_300_K_eV": 0.44}}, "structure": {"cell": {"a": 5.597, "c": 9.74}, "sites": [["Cu", "2a", 0, 0, 0], ["In", "2b", 0, 0, 0.5], ["Si", "2c", 0, 0.5, 0.25], ["S", "8g", 0.2167, 0.2547, 0.1375]], "relaxed_in": "r²SCAN", "starting_structure": "a calculated one, made by putting other elements into a structure from the Materials Project or the Crystallography Open Database and relaxing it with the learned potential PET-OMat"}, "ground_state": {"method": "r²SCAN", "program": "our DFT code", "energy_above_hull_meV_per_atom": 0, "magnetic_order": "none"}, "notes_on_the_results": {"notes": ["Aligned by the mean electrostatic potential, HSE06's valence-band top lies 0.70 eV below r²SCAN's, and its conduction-band bottom 0.15 eV above r²SCAN's, whose gap is 1.87 eV with the supercell's settings. Unless it is said below, a deep level stays put while those edges move, so its depth changes by that edge's shift.", "At a charge of +1, it has 1 Si at 1.62 Å, where S had 1 Si at 2.13 Å, 1 Cu at 2.30 Å and 1 In at 2.49 Å (of which 1 Cu is now 3.15 Å away and 1 In is now 3.56 Å away), and lies 0.6 Å off the site, and one In atom has moved 1.0 Å away from the defect's site. At a charge of 0, with one unpaired electron and 46% of the atoms' spin on one In, it has 1 Si at 1.64 Å, where S had 1 Si at 2.13 Å, 1 Cu at 2.30 Å and 1 In at 2.49 Å (of which 1 Cu is now 2.99 Å away and 1 In is now 2.72 Å away), and lies 0.7 Å off the site. At a charge of −1, it has 1 Si at 1.63 Å, where S had 1 Si at 2.13 Å, 1 Cu at 2.30 Å and 1 In at 2.49 Å (of which 1 Cu is now 2.80 Å away and 1 In is now 2.69 Å away), and lies 0.9 Å off the site, and one In atom has moved 0.7 Å towards the defect's site.", "At a charge of −3 it or the atoms near it can rearrange, but the best such structure that was found misses being stable by 0.56 eV where it comes nearest: it has 1 Si at 1.65 Å and 1 In at 2.52 Å, where S had 1 Si at 2.13 Å, 1 Cu at 2.30 Å and 1 In at 2.49 Å (of which 1 Cu is now 3.36 Å away), and lies 1.0 Å off the site, and 2 S atoms have moved 0.8 Å off their sites.", "At a charge of 0 the defect can capture a hole from the valence-band top, which frees 1.69 eV. The atoms then move, by 12.9 amu^½ Å in mass-weighted distance, and give 0.62 eV to phonons, so the emission peaks at 1.07 eV. Of that relaxation, 0.10 eV is the correction for the cell's size, mostly for the ions' polarisation beyond it. The motion and its forces are only those within the cell. By the forces that set off that motion, the phonons' mean energy is 24 meV, and so the Huang–Rhys factor is 25. That makes the band 0.29 eV wide at half its height in the cold, and 0.44 eV at 300 K. The two states' parabolas cross 0.46 eV up, which is the classical barrier to capture without light. Any error in HSE06's gap passes into these energies. Stiff modes rule the phonons' mean energy, and far softer ones the atoms' motion, so that Huang–Rhys factor can't be trusted. In our tests in GaN, this method's emission peaks were 0.15 to 0.9 eV too low.", "F₂ is taken as no richer than at 1000 K and 1 bar, and all else is at 0 K. With the Fermi level less than 0.17 eV above the valence-band top its energy is below zero, so it would form until it had pushed the Fermi level back.", "The size correction reaches 1.6 eV, so the energy at a charge of −3 is less sure. Only the nearest neighbours are listed, so longer bonds may be left out. HSE06 often makes so wide a gap too narrow, by a few tenths of an eV or, in the widest, by over 2 eV, so levels may lie further from one edge or both than is given, and one just inside the true gap may be missed. The edges' error also passes into the formation energies of charged states, and of those with a shallow or localised carrier."], "on_the_method": {"known_error": "Twenty donors' levels were 0.15 eV from measured ones on average, but the seven deeper than 0.1 eV were 0.4 off and the worst 1.4; formation energies were 0.5 eV off for Schottky and Frenkel pairs, nearly all in halides, and a like calculation of neutral oxygen vacancies was 0.8 eV off."}}, "run_times": {"this_property": ["Our DFT code, r²SCAN single point (7 atoms, 4×4×4 k-mesh): 5 s on 4 vCPUs (Intel Xeon 6975P-C).", "Our DFT code, HSE06 single point with band energies (7 atoms, 4×4×4 k-mesh, bands at 1 k-point): 21 s on 16 vCPUs (AMD EPYC).", "Our DFT code, r²SCAN single point with band energies (7 atoms, 128 k-points, bands at 4 k-points): 6 s on 4 vCPUs (Intel Xeon 6975P-C).", "Our DFT code, r²SCAN DFPT Γ-point phonons, permittivity and Born charges with their ground state (7 atoms, 5×5×5 k-mesh, further k-points of its own for the field's response): 25 s on 16 vCPUs (AMD EPYC).", "pydefect, finite-size charge corrections, 22 runs: 2 s each on 4 vCPUs (Intel Xeon), summing to 44 s.", "Its runs, timed or not, include those on the perfect crystal, and any on an element, but not those behind its hull of competing phases."]}}